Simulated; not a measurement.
{"formula": "YNi5As2", "space_group": "Immm", "property": "Bader charges", "method": {"name": "r²SCAN, with Bader's analysis of the density", "program": "our DFT code", "known_error": "In our tests on over 100 crystals, our DFT code's and VASP's mean charges of an element differed by 0.01 e in the median, and by about 0.3 e at most, in perchlorates, where our DFT code's match a calculation with all the electrons."}, "notes": ["A Bader charge is not an oxidation state: in a salt it's usually smaller, and in an alloy it also counts how the atoms share the space.", "Our own script averages the atoms' charges, and gives any maximum of the density on a bond between two like atoms of a non-metal or metalloid to those atoms.", "Electrons between the atoms, as in an electride, count as an atom's unless the density has a maximum there."], "caution": "The crystal's structure or ground state is in some doubt; see the notes after the results.", "values": {"mean_charges_e": {"Y": 1.76, "Ni": -0.11, "As": -0.59}, "mean_basin_volumes_Å3": {"Y": 14.6, "Ni": 12.6, "As": 16.6}}, "structure": {"cell": {"a": 3.741, "b": 6.574, "c": 9.02}, "sites": [["Y", "2a", 0, 0, 0], ["Ni", "2d", 0.5, 0, 0.5], ["Ni", "8l", 0, 0.1859, 0.3583], ["As", "4j", 0.5, 0, 0.2494]], "relaxed_in": "r²SCAN", "starting_structure": "a calculated one from the Alexandria database"}, "ground_state": {"method": "r²SCAN", "program": "our DFT code", "energy_above_hull_meV_per_atom": 66, "magnetic_order": "ferromagnetic"}, "notes_on_the_results": {"notes": ["The remaining notes are on the crystal's structure and ground state.", "DFT often gives a metal weak moments that the real one lacks, so this one's may not be real."]}, "run_times": {"this_property": ["Our DFT code, r²SCAN single point with Bader charges (8 atoms, 864 k-points, spin-polarised): 49 s on 16 vCPUs (AMD EPYC)."]}}